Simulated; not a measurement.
{"formula": "Gd2O3", "space_group": "Ia-3", "property": "infrared spectrum", "method": {"name": "PBEsol, from the harmonic vibrations at Γ and the Born charges", "program": "dft", "known_error": "In our tests of r²SCAN on 200 measured infrared and Raman lines of 41 crystals, half of the frequencies were within 1.6% and nine in ten within 7%, soft ones worst, but no intensity was compared with a measurement; none of those tests was in PBEsol."}, "notes": ["By symmetry, the optical modes are 4Ag + 4Eg + 14Tg, seen in Raman spectra alone; 16Tu, seen in infrared spectra alone; and 5Au + 5Eu, seen in neither.", "The magnetic order has less symmetry than the atoms, and the modes are averaged over its domains, so any splitting that it causes is left out.", "The lines are at their harmonic, transverse frequencies. Stability away from Γ wasn't calculated. Only some are described one by one, mostly the strongest. Intensities are areas, averaged over directions and for a mole of the formula as it's written. A relative one has the largest as 100, and is null where symmetry forbids the line. Only the main shares of the kinetic energy are given. A line with no motion named may still stretch bonds.", "The remaining notes are on the crystal's structure and ground state.", "The gap in r²SCAN is typically 20 to 30% too narrow, by our tests.", "r²SCAN can choose the wrong magnetic order, or give one to a crystal that really has none."], "caution": "Some of these results are doubtful; see the notes after them.", "structure": {"cell": {"a": 10.801}, "sites": [["Gd", "8a", 0, 0, 0], ["Gd", "24d", 0.2814, 0, 0.25], ["O", "48e", 0.0993, 0.1408, 0.6293]], "relaxed_in": "r²SCAN", "starting_structure": "a measured one from the Crystallography Open Database"}, "values": {"infrared_active_lines": 16, "strongest_line_cm-1": 259, "its_intensity_km_per_mol": 1679, "total_intensity_km_per_mol": 4223, "highest_polar_longitudinal_frequency_cm-1": 568, "lines": [{"frequency_cm-1": 78, "symmetry": "Au", "relative_intensity": null, "raman_active": false, "kinetic_energy": "Gd 96%"}, {"frequency_cm-1": 259, "symmetry": "Tu", "relative_intensity": 100, "raman_active": false, "kinetic_energy": "O 90%", "motion": "stretches Gd–O"}, {"frequency_cm-1": 286, "symmetry": "Tu", "relative_intensity": 22, "raman_active": false, "kinetic_energy": "O 92%", "motion": "stretches Gd–O"}, {"frequency_cm-1": 300, "symmetry": "Tu", "relative_intensity": 22, "raman_active": false, "kinetic_energy": "O 95%", "motion": "stretches Gd–O"}, {"frequency_cm-1": 319, "symmetry": "Tu", "relative_intensity": 4, "raman_active": false, "kinetic_energy": "O 99%", "motion": "stretches Gd–O"}, {"frequency_cm-1": 331, "symmetry": "Tu", "relative_intensity": 84, "raman_active": false, "kinetic_energy": "O 94%", "motion": "stretches Gd–O"}, {"frequency_cm-1": 371, "symmetry": "Tu", "relative_intensity": 6, "raman_active": false, "kinetic_energy": "O 99%", "motion": "stretches Gd–O"}, {"frequency_cm-1": 416, "symmetry": "Tu", "relative_intensity": 3, "raman_active": false, "kinetic_energy": "O 99%", "motion": "stretches Gd–O"}, {"frequency_cm-1": 525, "symmetry": "Tu", "relative_intensity": 8, "raman_active": false, "kinetic_energy": "O 97%", "motion": "stretches Gd–O"}, {"frequency_cm-1": 557, "symmetry": "Tg", "relative_intensity": null, "raman_active": true, "kinetic_energy": "O 98%", "motion": "stretches Gd–O"}], "all_absorbing_lines_cm-1": [84, 110, 122, 128, 142, 177, 216, 259, 286, 300, 319, 331, 371, 416, 439, 525], "their_relative_intensities": [0, 0, 0, 1, 0, 0, 0, 100, 22, 22, 4, 84, 6, 3, 1, 8]}, "measured": ["The measured highest Raman-active phonon that isn't an LO mode is 569 cm⁻¹, at room temperature, by Raman scattering, on a powder (Abrashev et al., Journal of Applied Physics, 2014).", "A measured frequency includes anharmonicity, which a harmonic one leaves out, and a mode that the measurement doesn't see can lie higher."], "ground_state": {"method": "r²SCAN", "program": "dft", "energy_above_hull_meV_per_atom": 0, "magnetic_order": "ferrimagnetic", "kind_of_order_is_decided_in_this_method": false}, "notes_on_the_results": {"notes": ["Perturbation theory here doesn't take r²SCAN with spin, so the crystal was relaxed again in PBEsol. These results are for that crystal, and the structure that is given is the one from which it began. The new cell is 2.3% smaller, and its gap on the k-mesh is 3.08 eV.", "The second strongest line, at 331 cm⁻¹, is 84% as strong as the strongest, so a small error could make them change places.", "The Born charges, as means over directions and each element's atoms, are 3.84 for Gd and −2.56 for O. A flat surface's strongest phonon polariton, at which the permittivity is −1, lies at 485 cm⁻¹.", "The remaining notes are on the crystal's structure and ground state.", "The magnetic order is undecided, since the lowest states are too close to rank with confidence. Its opposed Gd moments are equal, as in an antiferromagnet, and it counts as ferrimagnetic only because no symmetry relates their sites."]}, "run_times": {"this_property": ["PBEsol single point, 2 runs (40 atoms, spin-polarised): 51 s (3×3×3 k-mesh) and 90 s (72 k-points) on 16 vCPUs (Intel Xeon).", "PBEsol relaxation (40 atoms, 3×3×3 k-mesh, spin-polarised, 7 steps): 1.7 min on 16 vCPUs (AMD EPYC).", "PBEsol single point with band energies, 2 runs (40 atoms, 72 k-points, spin-polarised): 1.7 min (bands at 8 k-points) and 2.1 min (bands at 38 k-points) on 16 vCPUs (AMD EPYC).", "PBEsol DFPT Γ-point phonons, permittivity and Born charges with their ground state (40 atoms, 3×3×3 k-mesh, spin-polarised): 2.6 h on 16 vCPUs (Intel Xeon).", "Together these used 43 vCPU-hours."]}}